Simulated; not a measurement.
{"formula": "Cd4P2I3", "space_group": "Pbca", "property": "relaxed structure and ground state", "method": {"name": "r²SCAN", "program": "dft", "spin_orbit_shift_from": {"band gap": "r²SCAN+SOC", "formation energy": "r²SCAN+SOC"}, "in_general": "The crystal is relaxed with density functional theory in a plane-wave PAW code, using r²SCAN, a meta-GGA functional, with spin. DFT starts from a learned potential's guess (PET-MAD or PET-OMat) where that lies near the starting structure, and from the starting structure too where the guess goes far. A few collinear magnetic orders are tried wherever a moment survives, and the relaxation keeps the starting symmetry unless such an order lowers it. All this is at 0 K, for perfectly ordered crystals, without zero-point energy, spin–orbit coupling, a Hubbard U or long-range dispersion forces."}, "structure": {"cell": {"a": 12.71, "b": 13.05, "c": 12.805}, "sites": [["Cd", "8c", 0.0419, 0.2145, 0.0693], ["Cd", "8c", 0.0868, 0.0605, 0.7908], ["Cd", "8c", 0.0936, 0.5165, 0.93], ["Cd", "8c", 0.2032, 0.5898, 0.5747], ["P", "8c", 0.0524, 0.5467, 0.4517], ["P", "8c", 0.0959, 0.1029, 0.5974], ["I", "8c", 0.0627, 0.744, 0.6751], ["I", "8c", 0.183, 0.0747, 0.2468], ["I", "8c", 0.2475, 0.679, 0.9299]], "relaxed_in": "r²SCAN", "starting_structure": "a measured one from the Crystallography Open Database", "before_relaxation": {"space_group": "Pbca", "cell": {"a": 12.654, "b": 12.89, "c": 12.725}, "sites": [["Cd", "8c", 0.041, 0.2146, 0.0735], ["Cd", "8c", 0.0881, 0.0579, 0.7902], ["Cd", "8c", 0.0947, 0.5178, 0.9304], ["Cd", "8c", 0.2032, 0.5928, 0.5745], ["P", "8c", 0.0531, 0.5476, 0.452], ["P", "8c", 0.0964, 0.102, 0.5982], ["I", "8c", 0.0631, 0.7485, 0.676], ["I", "8c", 0.1828, 0.0748, 0.247], ["I", "8c", 0.2471, 0.6812, 0.9296]]}}, "values": {"volume_Å3_per_atom": 29.5, "density_g_per_cm3": 5.58, "formation_energy_eV_per_atom": -0.46, "cohesive_energy_eV_per_atom": 2.11, "band_gap_eV": 1.94, "least_direct_gap_eV": 1.94, "formation_energy_with_spin_orbit_eV_per_atom": -0.452, "band_gap_with_spin_orbit_eV": 1.88, "magnetic_order": "none"}, "measured": ["Measured at an unlisted temperature: a = 12.654 Å, b = 12.890 Å and c = 12.725 Å (Rebbah et al., Acta Crystallographica B, 1980; COD 1001135). The relaxed volume is 2.3% larger. In the measured cell, the relaxed fractional coordinates put every atom within 0.06 Å of its measured place."], "notes_on_the_results": {"notes": ["Relaxed Cd₄P₂I₃: space group Pbca, 72 atoms in the primitive cell, 29.50 Å³ per atom, 5.58 g/cm³", "Neighbours: Cd1 has 2 P at 2.51 Å (167° apart) and 4 I (1 at 3.25, 2 at 3.42 and 1 at 3.57 Å) [1 more I at 3.93 Å]. Cd2 has 2 P at 2.53 and 2.54 Å (157° apart) and 3 I (1 at 3.09, 1 at 3.16 and 1 at 3.46 Å) [1 more I at 3.89 Å]. Cd3 has 2 P at 2.65 and 2.68 Å, 2 I at 2.86 and 2.88 Å and 1 Cd at 3.01 Å [CdP₂I₂ tetrahedron, angles 92 to 115°]. Cd4 has 2 P at 2.54 and 2.57 Å (146° apart), 3 I (1 at 2.98, 1 at 3.09 and 1 at 3.59 Å) and 1 Cd at 3.47 Å [1 more I at 4.02 Å]. P1 has 1 P at 2.19 Å and 3 Cd (1 at 2.51, 1 at 2.53 and 1 at 2.54 Å). P2 has 5 Cd at 2.51 to 2.68 Å. I1 has 4 Cd at 2.98 to 3.57 Å. I2 and I3 have 4 Cd at 2.86 to 3.59 Å.", "Formation energy: −0.460 eV per atom, from hcp Cd (space group P6_3/mmc), black P (space group Cmce; measured enthalpies usually start from red P or else from white P, which lies higher) and solid I₂ (space group Cmce).", "Magnetism: no moments survive from a start with parallel spins.", "Band gap (r²SCAN): 1.94 eV, direct, at Γ.", "Band gap in r²SCAN, with spin–orbit coupling: 1.88 eV, against 1.94 eV without it. With it the least direct gap is 1.90 eV.", "In r²SCAN the coupling raises the formation energy by 0.008 eV per atom, to −0.452."]}, "run_times": {"this_calculation": ["The learned potential PET-MAD, first guess at the structure, which DFT may not use (72 atoms): 16 s on 4 vCPUs (AMD EPYC).", "r²SCAN single point, 3 runs (72 atoms): from 44 s (4 k-points) to 81 s (3×3×3 k-mesh) on 16 vCPUs, summing to 3.3 min.", "r²SCAN relaxation (72 atoms, 4 k-points, 6 steps): 75 s on 16 vCPUs (AMD EPYC).", "r²SCAN single point with band energies, 2 runs (72 atoms, 4 k-points): 33 s (bands at 4 k-points) and 1.9 min (bands at 39 k-points) on 16 vCPUs (AMD EPYC).", "r²SCAN+SOC single point with band energies (72 atoms, 4 k-points, bands at 10 k-points): 7.5 min on 16 vCPUs (Intel Xeon).", "Together these used 3.9 vCPU-hours."]}}